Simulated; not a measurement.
{"property": "binding of a point defect to a dislocation", "host": "GaN", "host_structure": "wurtzite", "dislocation": "perfect basal screw dislocation", "burgers_vector": "1/3⟨11-20⟩, 3.18 Å long", "line": "⟨11-20⟩", "form": "shuffle set, in the middle of a six-membered ring (rings as seen along the line)", "defect": "interstitial Mg", "series": ["Interstitials at the perfect basal screw dislocation (shuffle set) in GaN, by defect", "Interstitial Mg at the dislocations of GaN, by dislocation"], "definition": "The defect's energy in the perfect crystal less that at its best place found at the core, each over the same cell without it, so that a positive value means attraction. The defect is defined by the atoms added and removed, and may take any shape. The main value has the Fermi level at the middle of each method's own gap, and on each side the charge that HSE06 makes stable there, among those found. The cores' own bands keep their filling.", "cell": "A periodic cell of 576 atoms, 12.7 Å long along the line, has two straight dislocations of opposite sign. Each lies 16 Å from the nearest other, and the cell was strained to cancel its mean stress, except along the line. They were begun undissociated, and the cell is too small for widely split partials. One dislocation takes the defect.", "method": "Plane-wave PAW DFT in our DFT code, at 0 K, with no vibrations or spin–orbit coupling. Every run has a cutoff of 330 eV (the middle of its fade, and below the program's default for many elements) and Gaussian smearing of 0.01 eV. r²SCAN relaxed the structures, at its own lattice. The values in HSE06 and a dielectric-dependent r²SCAN hybrid (18.4% exact exchange, which is 1/ε∞ in r²SCAN) are single points on those. Each supercell's energy follows our DFT code's search for lower electronic states, magnetic ones included. The reference is a perfect supercell of 576 atoms with the same length along the line. Forces are under 0.02 eV/Å, at the k-point (¼, ¼, ¼). Charged cells have Kumagai and Oba's correction, with r²SCAN's static permittivity (a mean of 9.9), and the two cells are aligned by the potential at the atoms farthest from the cores. A charge counts only where our own test finds its carriers bound to the defect, and not spread through the cell or along a core. A carrier that only a hybrid's own relaxation would trap is missed.", "search": "At the core the learned potential PET-MAD made 96 relaxations, from unlike hollows and other places and from random leaps. At each charge of the main search another learned potential relaxed 76 starts. In 152 more in all, the interstitial had changed places with a near atom. DFT relaxed 17 structures: the lowest of those, and at other charges its own lowest and some with a bond opened. The perfect crystal was searched likewise, with 3 in DFT.", "known_errors": "This kind of calculation missed its small check against measurements. In Si, r²SCAN binds neutral O 44% and neutral B 90% more strongly than measured, and neutral Au 53% more weakly, though measurements average over sites. A weaker check of sites, mostly against images of nitride alloys, passed with 9 of 10: in eight cases in GaN, AlN and diamond (four from one experiment) r²SCAN puts the solute on the observed side of the core, as its size alone would, and in GaN it picks the dislocation that gathers more Al, but not the one that gathers more Mg. Binding energies in other hosts, and the charge levels, are unchecked. In 15 repeats, a cell with 1.8 times the atoms changed r²SCAN's binding by 0.025 eV (3%) on average, and by up to 0.08 eV (20%) for a charged dopant in GaAs. In 5, a longer line changed it by 0.016 eV (1%) on average. In 29 random cases, two searches from different seeds, one twice as wide and neither with exchanges of atoms, gave main values within 0.05 eV in 25. For a vacancy and an interstitial in SiC they differed by 0.6 and 0.7 eV (19 and 66%). In 6 cases the energy at some charge differed by over 0.1 eV, so the other charges and the levels are less sure. On 67 bindings in 14 semiconductors, r²SCAN in VASP differed by 0.024 eV (2%) on average, and at most by 0.18 eV (43%), for Cu in InP. That leaves out five in which VASP ended in another spin state, and those in which it gave no value. In 58 tests of r²SCAN, PBEsol and RPBE on small cells, these settings gave forces within 0.5% of those at 600 eV with the default cores.", "charge": {"at_the_core": 0, "in_the_perfect_crystal": 2}, "binding_energy_eV": {"r²SCAN": 1.79, "HSE06": 1.51, "dielectric-dependent r²SCAN hybrid": 1.76}, "agreement": "All find attraction. They span 0.28 eV, or 17% of their mean size.", "by_charge": {"+2": {"r²SCAN at the core": "4 N at 1.93–2.17 Å, 0.0 μB", "r²SCAN in the perfect crystal": "6 N + 3 Ga at 2.03–2.39 Å, 0.0 μB", "binding_eV": {"r²SCAN": 1.37, "HSE06": 1.33}}, "+1": {"r²SCAN at the core": "4 N at 1.94–2.30 Å, 1.0 μB", "r²SCAN in the perfect crystal": "leaves electrons in a band"}, "0": {"r²SCAN at the core": "4 N at 1.95–2.29 Å, 0.0 μB", "r²SCAN in the perfect crystal": "leaves electrons in a band"}, "−2": {"r²SCAN at the core": "leaves electrons in a band", "r²SCAN in the perfect crystal": "not calculated"}}, "charge_levels": {"about": "Transitions between the charges that count, in eV above the perfect crystal's valence edge, so with no shallow, hydrogen-like ones. HSE06 has only the charges that r²SCAN makes stable in or near its gap, at the core or in the crystal. The core's are given only within the window in which the clean core stays neutral, as judged by the clean array's bands and by opening a bond to trap two carriers, with like trials of one. Here it's narrowed by a deeper trap, which separate runs found by relaxing a guest's charged form without the guest.", "r²SCAN": {"crystal's_gap": 2.37, "in_the_perfect_crystal": "none found", "window": [0.16, 2.15], "at_the_core": {"+2/+1": 0.82, "+1/0": 1.13}, "binding_eV_with_the_Fermi_level_at_the_window's_ends": [1.37, 3.72]}, "HSE06": {"crystal's_gap": 3.21, "in_the_perfect_crystal": "none found", "window": [0.24, 2.98], "at_the_core": {"+2/+1": 1.44, "+1/0": 1.59}, "binding_eV_with_the_Fermi_level_at_the_window's_ends": [1.33, 4.26]}}, "by_place": {"about": "r²SCAN's binding at each unlike place that it relaxed, with the charge +2 there and in the perfect crystal.", "columns": ["x from the core's middle (Å)", "y", "the clean site's volume (% over the crystal's)", "nearest atoms", "binding (eV)"], "rows": [[-0.7, 0.8, 1.9, "4 N at 1.93–2.17 Å", 1.37], [0.7, -0.3, 1.9, "4 N + 1 Ga at 1.95–2.42 Å", 1.28], [-1.8, -1.9, 0.8, "4 N at 1.92–2.13 Å", 1.23], [1.0, -0.6, 1.9, "4 N at 1.92–2.37 Å", 1.19], [-1.8, -0.8, 0.8, "4 N at 1.93–2.34 Å", 1.15]]}, "structures_in_r²SCAN": {"about": "Of the main states. Atoms are given in Å from the guest, with z along the line, and at the core y normal to (0001). The crystal's nearest neighbours are 1.95 Å apart. An interstitial's clean site is the six nearest atoms of the clean cell. A Löwdin charge depends on its basis, and suits only a comparison of the two places.", "clean_core": {"period_ang": 3.18, "in_6.37_ang_of_line": {"rings_of_3_4_5_or_7_atoms": {}, "atoms_without_their_four_usual_neighbours": {}}, "shortest_and_longest_bonds_ang": {"Ga–N": [1.9, 2.14]}, "least_and_greatest_bond_angle_deg": [91, 130]}, "at_the_core": {"ang_from_the_core's_middle": 2.0, "clean_site's_Voronoi_volume_percent_over_the_crystal's": 0.8, "electron's_potential_energy_at_the_clean_site_over_the_far_atoms'_eV": -0.08, "nearest_atoms": "4 N at 1.95–2.29 Å", "host_atoms_that_moved_over_0.3_bonds": 4, "Lowdin_charge_e": 1.69, "moment_added_to_the_cell_muB": 0.0, "atoms": ["Mg 0.00 0.00 0.00", "N 1.25 -0.75 1.29", "N 1.18 -0.69 -1.59", "N -0.02 1.97 0.91", "N -1.74 -0.53 -1.40", "Ga -0.07 0.29 -2.49", "N -1.67 -0.60 1.85", "Ga 0.11 -0.17 2.62", "Ga -2.77 0.11 0.11", "Ga 0.99 2.70 -0.67", "Ga 1.07 -2.62 1.00", "N -0.02 2.21 -2.19", "Ga -1.76 -2.52 -1.06", "N 0.03 -3.20 -0.63", "Ga 2.89 0.04 -1.56", "Ga 2.93 0.00 1.57", "Ga -1.81 2.65 1.28", "Ga 1.03 -2.51 -2.14", "N -2.79 2.03 -0.25"]}, "in_the_perfect_crystal": {"nearest_atoms": "6 N + 3 Ga at 2.03–2.39 Å", "host_atoms_that_moved_over_0.3_bonds": 0, "Lowdin_charge_e": 1.74, "moment_added_to_the_cell_muB": 0.0, "charge_correction_eV": 0.37, "atoms": ["Mg 0.00 0.00 0.00", "N -1.81 0.94 0.00", "N 0.91 0.93 -1.57", "N 0.91 0.93 1.57", "Ga 1.04 -1.13 -1.78", "Ga 1.04 -1.13 1.78", "Ga -2.06 -1.13 0.00", "N -0.89 -1.57 -1.55", "N -0.89 -1.57 1.55", "N 1.80 -1.58 0.00", "Ga -0.97 1.70 -1.69", "Ga -0.97 1.70 1.69", "Ga 1.96 1.70 0.00"]}}, "run_times": ["r²SCAN relaxation of the host alone in the dipole's cell, with a search for lower electronic states, in our DFT code (576 atoms): 417 s on 32 vCPUs (AMD EPYC).", "a search of a defect's sites and shapes, with the learned potential PET-MAD, 2 runs (576 atoms): 717 to 797 s each on 16 vCPUs (AMD EPYC).", "r²SCAN relaxation of the defect in the dipole's cell, with a search for lower electronic states, in our DFT code, 17 runs (577 atoms): 619 to 3,088 s each on 32 vCPUs (AMD EPYC, Intel Xeon).", "relaxations with a learned potential, and not DFT, 11 runs (577 atoms): 6 to 35 s each on one shared H100.", "r²SCAN relaxation of the host after the guest has left, in the dipole's cell, with a search for lower electronic states, in our DFT code, 3 runs (576 atoms): 579 to 941 s each on 32 vCPUs (AMD EPYC, Intel Xeon).", "HSE06 single point of the defect in the dipole's cell, with a search for lower electronic states, in our DFT code, 2 runs (577 atoms): 63 to 68 s each on one H100.", "HSE06 single point of the host alone in the dipole's cell, with a search for lower electronic states, in our DFT code (576 atoms): 57 s on one H200.", "HSE06 single point of the defect in the dipole's cell, with a search for lower electronic states, in our DFT code (577 atoms): 61 s on one H200.", "r²SCAN relaxation of carriers that the clean core traps, in the dipole's cell, with a search for lower electronic states, in our DFT code, 4 runs (576 atoms): 450 to 2,179 s each on 32 vCPUs (AMD EPYC, Intel Xeon).", "dielectric-dependent r²SCAN hybrid single point of the defect in the dipole's cell, with a search for lower electronic states, in our DFT code (577 atoms): 77 s on one H100.", "dielectric-dependent r²SCAN hybrid single point of the host alone in the dipole's cell, with a search for lower electronic states, in our DFT code (576 atoms): 71 s on one H200.", "r²SCAN relaxation of the host alone in the perfect supercell, with a search for lower electronic states, in our DFT code (576 atoms): 513 s on 32 vCPUs (AMD EPYC).", "r²SCAN relaxation of the defect in the perfect supercell, with a search for lower electronic states, in our DFT code, 3 runs (577 atoms): 683 to 874 s each on 32 vCPUs (AMD EPYC).", "HSE06 single point of the defect in the perfect supercell, with a search for lower electronic states, in our DFT code (577 atoms): 82 s on one H200.", "HSE06 single point of the host alone in the perfect supercell, with a search for lower electronic states, in our DFT code (576 atoms): 57 s on one H200.", "dielectric-dependent r²SCAN hybrid single point of the defect in the perfect supercell, with a search for lower electronic states, in our DFT code (577 atoms): 80 s on one H200.", "dielectric-dependent r²SCAN hybrid single point of the host alone in the perfect supercell, with a search for lower electronic states, in our DFT code (576 atoms): 70 s on one H200."]}